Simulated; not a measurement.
{"series": "on α-cristobalite SiO₂(101) with 4.9 single silanols per nm²: first SiH₂(NMe₂)₂ binds at O–H and loses NMe₂ as HNMe₂; and in this step HY replaces the grafted group's NMe₂ with Y, releasing HNMe₂", "what_changes": "the molecule HY", "about": "These values are gathered from the members' own records, and the series may have further members that aren't given here. A pair of members is compared in the methods that have both. The methods disagree on it if two put it in opposite orders, each by more than any stated margin, and it's otherwise too close to tell if one is within that margin. Signs are counted likewise. A percentage is null where the mean size is within the margin. Agreement between methods doesn't show that they're right.", "quantities": [{"quantity": "the barrier from the lowest earlier minimum on the surface to the saddle, in eV", "methods_and_checks": ["Plane-wave PAW DFT on slabs in VASP 6.6.1, with no zero-point terms. A learned potential proposed the structures, r²SCAN+rVV10 converged them, and any other method is a single point on those. This sort of step missed our check against measurements. Against 4 measured apparent activation energies, of silanes with silica's OH and of water with Al–CH₃, with zero-point terms added, r²SCAN+rVV10 was off by 0.27 eV on average (31% of their mean size), and too low in 2. On the same structures the error was 0.26 eV (30%) in HSE06-D3(BJ), 0.28 eV (33%) in rev-vdW-DF2, 0.48 eV (56%) in RPBE. Of 5 differences over 0.3 eV between those cases, r²SCAN+rVV10 had the right sign in 3, and was off by 0.45 eV (55%) on average. One reference was measured in supercritical CO₂, and one is our slope through two measured rates. No barrier of a metal precursor, or on a nitride, was checked. As a rough test of energies, one molecule's ligand exchanges in r²SCAN+rVV10 released this share of a whole cycle's measured heat, which includes the film's condensation: 72% for Al₂O₃. These checks, and any counts of repeated searches, are from calculations in our DFT code, another code. On our DFT code's structures for 81 cases, VASP's barriers and energies differed from that code's by a mean 0.016 eV in r²SCAN+rVV10 (1.4% of their mean size), by 0.009 eV or less in HSE06-D3(BJ) and RPBE (under 1%), and by 0.031 eV in rev-vdW-DF2 (3%). In the 38 quickest of 64 cases that were repeated whole, r²SCAN+rVV10's values differed by a median 0.013 eV (1%). But three of those searches ended with another path or site, and had values up to fourfold, or 1.5 eV, apart. RPBE has no dispersion term, so can put a state that dispersion binds, as it does a large adsorbed molecule, far too high. The methods' agreement is therefore also counted without it. A value “on a cluster” is a hybrid's on the slab, corrected to the named method on a cluster that is cut from it, and so isn't independent of that hybrid's."], "members": [{"member": "H₂O", "r²SCAN+rVV10": 0.55, "CCSD(T) on a cluster": 0.75, "HSE06-D3(BJ)": 0.69, "rev-vdW-DF2": 0.55, "RPBE": 0.82, "ωB97M-V on a cluster": 0.71}, {"member": "NH₃", "note": "Its own record lists a doubt.", "r²SCAN+rVV10": 0.69, "CCSD(T) on a cluster": 0.81, "HSE06-D3(BJ)": 0.76, "rev-vdW-DF2": 0.72, "RPBE": 1.0, "ωB97M-V on a cluster": 0.81}], "agreement": {"margin": 0.03, "all methods but CCSD(T) on a cluster and RPBE and ωB97M-V on a cluster": {"on_each_member's_sign": {"agree": 2, "disagree": 0}, "on_each_pair's_order": {"agree": 1, "disagree": 0}}, "all methods": {"on_each_member's_sign": {"agree": 2, "disagree": 0}, "on_each_pair's_order": {"agree": 1, "disagree": 0}}, "HSE06-D3(BJ) against r²SCAN+rVV10": {"on_each_member's_sign": {"agree": 2, "disagree": 0}, "on_each_pair's_order": {"agree": 1, "disagree": 0}, "mean_difference": 0.105, "mean_absolute_difference_as_percent_of_the_mean_size": 16.9, "mean_absolute_difference_in_changes_between_members_as_percent_of_their_mean_size": 50.0}, "rev-vdW-DF2 against r²SCAN+rVV10": {"on_each_member's_sign": {"agree": 2, "disagree": 0}, "on_each_pair's_order": {"agree": 1, "disagree": 0}, "mean_difference": 0.015, "mean_absolute_difference_as_percent_of_the_mean_size": 2.4, "mean_absolute_difference_in_changes_between_members_as_percent_of_their_mean_size": 21.4}, "CCSD(T) on a cluster against r²SCAN+rVV10": {"on_each_member's_sign": {"agree": 2, "disagree": 0}, "on_each_pair's_order": {"agree": 1, "disagree": 0}, "mean_difference": 0.16, "mean_absolute_difference_as_percent_of_the_mean_size": 25.8, "mean_absolute_difference_in_changes_between_members_as_percent_of_their_mean_size": 57.1}, "RPBE against r²SCAN+rVV10": {"on_each_member's_sign": {"agree": 2, "disagree": 0}, "on_each_pair's_order": {"agree": 1, "disagree": 0}, "mean_difference": 0.29, "mean_absolute_difference_as_percent_of_the_mean_size": 46.8, "mean_absolute_difference_in_changes_between_members_as_percent_of_their_mean_size": 28.6}, "ωB97M-V on a cluster against r²SCAN+rVV10": {"on_each_member's_sign": {"agree": 2, "disagree": 0}, "on_each_pair's_order": {"agree": 1, "disagree": 0}, "mean_difference": 0.14, "mean_absolute_difference_as_percent_of_the_mean_size": 22.6, "mean_absolute_difference_in_changes_between_members_as_percent_of_their_mean_size": 28.6}}}, {"quantity": "the largest rise on the whole way from the reactants to the products, any desorption included, in eV", "methods_and_checks": ["Plane-wave PAW DFT on slabs in VASP 6.6.1, with no zero-point terms. A learned potential proposed the structures, r²SCAN+rVV10 converged them, and any other method is a single point on those. This sort of step missed our check against measurements. Against 4 measured apparent activation energies, of silanes with silica's OH and of water with Al–CH₃, with zero-point terms added, r²SCAN+rVV10 was off by 0.27 eV on average (31% of their mean size), and too low in 2. On the same structures the error was 0.26 eV (30%) in HSE06-D3(BJ), 0.28 eV (33%) in rev-vdW-DF2, 0.48 eV (56%) in RPBE. Of 5 differences over 0.3 eV between those cases, r²SCAN+rVV10 had the right sign in 3, and was off by 0.45 eV (55%) on average. One reference was measured in supercritical CO₂, and one is our slope through two measured rates. No barrier of a metal precursor, or on a nitride, was checked. As a rough test of energies, one molecule's ligand exchanges in r²SCAN+rVV10 released this share of a whole cycle's measured heat, which includes the film's condensation: 72% for Al₂O₃. These checks, and any counts of repeated searches, are from calculations in our DFT code, another code. On our DFT code's structures for 81 cases, VASP's barriers and energies differed from that code's by a mean 0.016 eV in r²SCAN+rVV10 (1.4% of their mean size), by 0.009 eV or less in HSE06-D3(BJ) and RPBE (under 1%), and by 0.031 eV in rev-vdW-DF2 (3%). In the 38 quickest of 64 cases that were repeated whole, r²SCAN+rVV10's values differed by a median 0.013 eV (1%). But three of those searches ended with another path or site, and had values up to fourfold, or 1.5 eV, apart. RPBE has no dispersion term, so can put a state that dispersion binds, as it does a large adsorbed molecule, far too high. The methods' agreement is therefore also counted without it. A value “on a cluster” is a hybrid's on the slab, corrected to the named method on a cluster that is cut from it, and so isn't independent of that hybrid's."], "members": [{"member": "H₂O", "r²SCAN+rVV10": 0.72, "CCSD(T) on a cluster": 0.75, "HSE06-D3(BJ)": 0.69, "rev-vdW-DF2": 0.66, "RPBE": 0.82, "ωB97M-V on a cluster": 0.71}, {"member": "NH₃", "note": "Its own record lists a doubt.", "r²SCAN+rVV10": 0.77, "CCSD(T) on a cluster": 0.81, "HSE06-D3(BJ)": 0.76, "rev-vdW-DF2": 0.78, "RPBE": 1.0, "ωB97M-V on a cluster": 0.81}], "agreement": {"margin": 0.03, "all methods but CCSD(T) on a cluster and RPBE and ωB97M-V on a cluster": {"on_each_member's_sign": {"agree": 2, "disagree": 0}, "on_each_pair's_order": {"agree": 1, "disagree": 0}}, "all methods": {"on_each_member's_sign": {"agree": 2, "disagree": 0}, "on_each_pair's_order": {"agree": 1, "disagree": 0}}, "HSE06-D3(BJ) against r²SCAN+rVV10": {"on_each_member's_sign": {"agree": 2, "disagree": 0}, "on_each_pair's_order": {"agree": 1, "disagree": 0}, "mean_difference": -0.02, "mean_absolute_difference_as_percent_of_the_mean_size": 2.7, "mean_absolute_difference_in_changes_between_members_as_percent_of_their_mean_size": 40.0}, "rev-vdW-DF2 against r²SCAN+rVV10": {"on_each_member's_sign": {"agree": 2, "disagree": 0}, "on_each_pair's_order": {"agree": 1, "disagree": 0}, "mean_difference": -0.025, "mean_absolute_difference_as_percent_of_the_mean_size": 4.7, "mean_absolute_difference_in_changes_between_members_as_percent_of_their_mean_size": 140.0}, "CCSD(T) on a cluster against r²SCAN+rVV10": {"on_each_member's_sign": {"agree": 2, "disagree": 0}, "on_each_pair's_order": {"agree": 1, "disagree": 0}, "mean_difference": 0.035, "mean_absolute_difference_as_percent_of_the_mean_size": 4.7, "mean_absolute_difference_in_changes_between_members_as_percent_of_their_mean_size": 20.0}, "RPBE against r²SCAN+rVV10": {"on_each_member's_sign": {"agree": 2, "disagree": 0}, "on_each_pair's_order": {"agree": 1, "disagree": 0}, "mean_difference": 0.165, "mean_absolute_difference_as_percent_of_the_mean_size": 22.1, "mean_absolute_difference_in_changes_between_members_as_percent_of_their_mean_size": 260.0}, "ωB97M-V on a cluster against r²SCAN+rVV10": {"on_each_member's_sign": {"agree": 2, "disagree": 0}, "on_each_pair's_order": {"agree": 1, "disagree": 0}, "mean_difference": 0.015, "mean_absolute_difference_as_percent_of_the_mean_size": 3.4, "mean_absolute_difference_in_changes_between_members_as_percent_of_their_mean_size": 100.0}}}, {"quantity": "the saddle's energy from the gas, in eV", "methods_and_checks": ["Plane-wave PAW DFT on slabs in VASP 6.6.1, with no zero-point terms. A learned potential proposed the structures, r²SCAN+rVV10 converged them, and any other method is a single point on those. This sort of step missed our check against measurements. Against 4 measured apparent activation energies, of silanes with silica's OH and of water with Al–CH₃, with zero-point terms added, r²SCAN+rVV10 was off by 0.27 eV on average (31% of their mean size), and too low in 2. On the same structures the error was 0.26 eV (30%) in HSE06-D3(BJ), 0.28 eV (33%) in rev-vdW-DF2, 0.48 eV (56%) in RPBE. Of 5 differences over 0.3 eV between those cases, r²SCAN+rVV10 had the right sign in 3, and was off by 0.45 eV (55%) on average. One reference was measured in supercritical CO₂, and one is our slope through two measured rates. No barrier of a metal precursor, or on a nitride, was checked. As a rough test of energies, one molecule's ligand exchanges in r²SCAN+rVV10 released this share of a whole cycle's measured heat, which includes the film's condensation: 72% for Al₂O₃. These checks, and any counts of repeated searches, are from calculations in our DFT code, another code. On our DFT code's structures for 81 cases, VASP's barriers and energies differed from that code's by a mean 0.016 eV in r²SCAN+rVV10 (1.4% of their mean size), by 0.009 eV or less in HSE06-D3(BJ) and RPBE (under 1%), and by 0.031 eV in rev-vdW-DF2 (3%). In the 38 quickest of 64 cases that were repeated whole, r²SCAN+rVV10's values differed by a median 0.013 eV (1%). But three of those searches ended with another path or site, and had values up to fourfold, or 1.5 eV, apart. RPBE has no dispersion term, so can put a state that dispersion binds, as it does a large adsorbed molecule, far too high. The methods' agreement is therefore also counted without it. A value “on a cluster” is a hybrid's on the slab, corrected to the named method on a cluster that is cut from it, and so isn't independent of that hybrid's."], "members": [{"member": "H₂O", "r²SCAN+rVV10": -0.16, "CCSD(T) on a cluster": 0.06, "HSE06-D3(BJ)": -0.01, "rev-vdW-DF2": -0.1, "RPBE": 0.45, "ωB97M-V on a cluster": 0.01}, {"member": "NH₃", "note": "Its own record lists a doubt.", "r²SCAN+rVV10": 0.04, "CCSD(T) on a cluster": 0.24, "HSE06-D3(BJ)": 0.11, "rev-vdW-DF2": 0.09, "RPBE": 0.65, "ωB97M-V on a cluster": 0.22}], "agreement": {"margin": 0.03, "all methods but CCSD(T) on a cluster and RPBE and ωB97M-V on a cluster": {"on_each_member's_sign": {"agree": 1, "disagree": 0, "too_close_to_tell": 1}, "on_each_pair's_order": {"agree": 1, "disagree": 0}}, "all methods": {"on_each_member's_sign": {"agree": 1, "disagree": 1}, "on_each_pair's_order": {"agree": 1, "disagree": 0}}, "HSE06-D3(BJ) against r²SCAN+rVV10": {"on_each_member's_sign": {"agree": 1, "disagree": 0, "too_close_to_tell": 1}, "on_each_pair's_order": {"agree": 1, "disagree": 0}, "mean_difference": 0.11, "mean_absolute_difference_as_percent_of_the_mean_size": 110.0, "mean_absolute_difference_in_changes_between_members_as_percent_of_their_mean_size": 40.0}, "rev-vdW-DF2 against r²SCAN+rVV10": {"on_each_member's_sign": {"agree": 2, "disagree": 0}, "on_each_pair's_order": {"agree": 1, "disagree": 0}, "mean_difference": 0.055, "mean_absolute_difference_as_percent_of_the_mean_size": 55.0, "mean_absolute_difference_in_changes_between_members_as_percent_of_their_mean_size": 5.0}, "CCSD(T) on a cluster against r²SCAN+rVV10": {"on_each_member's_sign": {"agree": 1, "disagree": 1}, "on_each_pair's_order": {"agree": 1, "disagree": 0}, "mean_difference": 0.21, "mean_absolute_difference_as_percent_of_the_mean_size": 210.0, "mean_absolute_difference_in_changes_between_members_as_percent_of_their_mean_size": 10.0}, "RPBE against r²SCAN+rVV10": {"on_each_member's_sign": {"agree": 1, "disagree": 1}, "on_each_pair's_order": {"agree": 1, "disagree": 0}, "mean_difference": 0.61, "mean_absolute_difference_as_percent_of_the_mean_size": 610.0, "mean_absolute_difference_in_changes_between_members_as_percent_of_their_mean_size": 0.0}, "ωB97M-V on a cluster against r²SCAN+rVV10": {"on_each_member's_sign": {"agree": 1, "disagree": 0, "too_close_to_tell": 1}, "on_each_pair's_order": {"agree": 1, "disagree": 0}, "mean_difference": 0.175, "mean_absolute_difference_as_percent_of_the_mean_size": 175.0, "mean_absolute_difference_in_changes_between_members_as_percent_of_their_mean_size": 5.0}}}, {"quantity": "the adsorption energy, in eV", "methods_and_checks": ["Plane-wave PAW DFT on slabs in VASP 6.6.1, with no zero-point terms. A learned potential proposed the structures, r²SCAN+rVV10 converged them, and any other method is a single point on those. This sort of step missed our check against measurements. Against 4 measured apparent activation energies, of silanes with silica's OH and of water with Al–CH₃, with zero-point terms added, r²SCAN+rVV10 was off by 0.27 eV on average (31% of their mean size), and too low in 2. On the same structures the error was 0.26 eV (30%) in HSE06-D3(BJ), 0.28 eV (33%) in rev-vdW-DF2, 0.48 eV (56%) in RPBE. Of 5 differences over 0.3 eV between those cases, r²SCAN+rVV10 had the right sign in 3, and was off by 0.45 eV (55%) on average. One reference was measured in supercritical CO₂, and one is our slope through two measured rates. No barrier of a metal precursor, or on a nitride, was checked. As a rough test of energies, one molecule's ligand exchanges in r²SCAN+rVV10 released this share of a whole cycle's measured heat, which includes the film's condensation: 72% for Al₂O₃. These checks, and any counts of repeated searches, are from calculations in our DFT code, another code. On our DFT code's structures for 81 cases, VASP's barriers and energies differed from that code's by a mean 0.016 eV in r²SCAN+rVV10 (1.4% of their mean size), by 0.009 eV or less in HSE06-D3(BJ) and RPBE (under 1%), and by 0.031 eV in rev-vdW-DF2 (3%). In the 38 quickest of 64 cases that were repeated whole, r²SCAN+rVV10's values differed by a median 0.013 eV (1%). But three of those searches ended with another path or site, and had values up to fourfold, or 1.5 eV, apart. RPBE has no dispersion term, so can put a state that dispersion binds, as it does a large adsorbed molecule, far too high. The methods' agreement is therefore also counted without it. A value “on a cluster” is a hybrid's on the slab, corrected to the named method on a cluster that is cut from it, and so isn't independent of that hybrid's."], "members": [{"member": "H₂O", "r²SCAN+rVV10": -0.71, "CCSD(T) on a cluster": -0.69, "HSE06-D3(BJ)": -0.69, "rev-vdW-DF2": -0.65, "RPBE": -0.37, "ωB97M-V on a cluster": -0.69}, {"member": "NH₃", "note": "Its own record lists a doubt.", "r²SCAN+rVV10": -0.65, "CCSD(T) on a cluster": -0.57, "HSE06-D3(BJ)": -0.65, "rev-vdW-DF2": -0.63, "RPBE": -0.34, "ωB97M-V on a cluster": -0.59}], "agreement": {"margin": 0.03, "all methods but CCSD(T) on a cluster and RPBE and ωB97M-V on a cluster": {"on_each_member's_sign": {"agree": 2, "disagree": 0}, "on_each_pair's_order": {"agree": 0, "disagree": 0, "too_close_to_tell": 1}}, "all methods": {"on_each_member's_sign": {"agree": 2, "disagree": 0}, "on_each_pair's_order": {"agree": 0, "disagree": 0, "too_close_to_tell": 1}}, "HSE06-D3(BJ) against r²SCAN+rVV10": {"on_each_member's_sign": {"agree": 2, "disagree": 0}, "on_each_pair's_order": {"agree": 1, "disagree": 0}, "mean_difference": 0.01, "mean_absolute_difference_as_percent_of_the_mean_size": 1.5, "mean_absolute_difference_in_changes_between_members_as_percent_of_their_mean_size": 33.3}, "rev-vdW-DF2 against r²SCAN+rVV10": {"on_each_member's_sign": {"agree": 2, "disagree": 0}, "on_each_pair's_order": {"agree": 0, "disagree": 0, "too_close_to_tell": 1}, "mean_difference": 0.04, "mean_absolute_difference_as_percent_of_the_mean_size": 5.9, "mean_absolute_difference_in_changes_between_members_as_percent_of_their_mean_size": 66.7}, "CCSD(T) on a cluster against r²SCAN+rVV10": {"on_each_member's_sign": {"agree": 2, "disagree": 0}, "on_each_pair's_order": {"agree": 1, "disagree": 0}, "mean_difference": 0.05, "mean_absolute_difference_as_percent_of_the_mean_size": 7.4, "mean_absolute_difference_in_changes_between_members_as_percent_of_their_mean_size": 100.0}, "RPBE against r²SCAN+rVV10": {"on_each_member's_sign": {"agree": 2, "disagree": 0}, "on_each_pair's_order": {"agree": 0, "disagree": 0, "too_close_to_tell": 1}, "mean_difference": 0.325, "mean_absolute_difference_as_percent_of_the_mean_size": 47.8, "mean_absolute_difference_in_changes_between_members_as_percent_of_their_mean_size": 50.0}, "ωB97M-V on a cluster against r²SCAN+rVV10": {"on_each_member's_sign": {"agree": 2, "disagree": 0}, "on_each_pair's_order": {"agree": 1, "disagree": 0}, "mean_difference": 0.04, "mean_absolute_difference_as_percent_of_the_mean_size": 5.9, "mean_absolute_difference_in_changes_between_members_as_percent_of_their_mean_size": 66.7}}}, {"quantity": "the reaction energy, in eV", "methods_and_checks": ["Plane-wave PAW DFT on slabs in VASP 6.6.1, with no zero-point terms. A learned potential proposed the structures, r²SCAN+rVV10 converged them, and any other method is a single point on those. This sort of step missed our check against measurements. Against 4 measured apparent activation energies, of silanes with silica's OH and of water with Al–CH₃, with zero-point terms added, r²SCAN+rVV10 was off by 0.27 eV on average (31% of their mean size), and too low in 2. On the same structures the error was 0.26 eV (30%) in HSE06-D3(BJ), 0.28 eV (33%) in rev-vdW-DF2, 0.48 eV (56%) in RPBE. Of 5 differences over 0.3 eV between those cases, r²SCAN+rVV10 had the right sign in 3, and was off by 0.45 eV (55%) on average. One reference was measured in supercritical CO₂, and one is our slope through two measured rates. No barrier of a metal precursor, or on a nitride, was checked. As a rough test of energies, one molecule's ligand exchanges in r²SCAN+rVV10 released this share of a whole cycle's measured heat, which includes the film's condensation: 72% for Al₂O₃. These checks, and any counts of repeated searches, are from calculations in our DFT code, another code. On our DFT code's structures for 81 cases, VASP's barriers and energies differed from that code's by a mean 0.016 eV in r²SCAN+rVV10 (1.4% of their mean size), by 0.009 eV or less in HSE06-D3(BJ) and RPBE (under 1%), and by 0.031 eV in rev-vdW-DF2 (3%). In the 38 quickest of 64 cases that were repeated whole, r²SCAN+rVV10's values differed by a median 0.013 eV (1%). But three of those searches ended with another path or site, and had values up to fourfold, or 1.5 eV, apart. RPBE has no dispersion term, so can put a state that dispersion binds, as it does a large adsorbed molecule, far too high. The methods' agreement is therefore also counted without it. A value “on a cluster” is a hybrid's on the slab, corrected to the named method on a cluster that is cut from it, and so isn't independent of that hybrid's."], "members": [{"member": "H₂O", "r²SCAN+rVV10": -0.47, "HSE06-D3(BJ)": -0.42, "rev-vdW-DF2": -0.38, "RPBE": -0.67}, {"member": "NH₃", "note": "Its own record lists a doubt.", "r²SCAN+rVV10": 0.01, "HSE06-D3(BJ)": 0.0, "rev-vdW-DF2": 0.06, "RPBE": -0.22}], "agreement": {"margin": 0.03, "all methods but RPBE": {"on_each_member's_sign": {"agree": 1, "disagree": 0, "too_close_to_tell": 1}, "on_each_pair's_order": {"agree": 1, "disagree": 0}}, "all methods": {"on_each_member's_sign": {"agree": 1, "disagree": 1}, "on_each_pair's_order": {"agree": 1, "disagree": 0}}, "HSE06-D3(BJ) against r²SCAN+rVV10": {"on_each_member's_sign": {"agree": 1, "disagree": 0, "too_close_to_tell": 1}, "on_each_pair's_order": {"agree": 1, "disagree": 0}, "mean_difference": 0.02, "mean_absolute_difference_as_percent_of_the_mean_size": 12.5, "mean_absolute_difference_in_changes_between_members_as_percent_of_their_mean_size": 12.5}, "rev-vdW-DF2 against r²SCAN+rVV10": {"on_each_member's_sign": {"agree": 1, "disagree": 0, "too_close_to_tell": 1}, "on_each_pair's_order": {"agree": 1, "disagree": 0}, "mean_difference": 0.07, "mean_absolute_difference_as_percent_of_the_mean_size": 29.2, "mean_absolute_difference_in_changes_between_members_as_percent_of_their_mean_size": 8.3}, "RPBE against r²SCAN+rVV10": {"on_each_member's_sign": {"agree": 1, "disagree": 0, "too_close_to_tell": 1}, "on_each_pair's_order": {"agree": 1, "disagree": 0}, "mean_difference": -0.215, "mean_absolute_difference_as_percent_of_the_mean_size": 89.6, "mean_absolute_difference_in_changes_between_members_as_percent_of_their_mean_size": 6.2}}}]}